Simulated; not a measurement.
{"formula": "Ag3NbSe2S2", "space_group": "Cmm2", "property": "surface energy and band edges", "of": {"face": "(1 1 1)", "terminations": ["AgSe (out of Ag2Se), with AgNbSeS at 2.12 Å beneath it as cut", "Ag (out of Ag2Se), with S at 0.26 Å beneath it as cut"]}, "method": {"name": "r²SCAN+rVV10 on a slab, with HSE06 for the band edges that are marked so", "program": "dft", "known_error": "In our tests on ten faces, ionisation energies were on average 0.4 eV off in HSE06 and 0.8 in r²SCAN, and up to 1.1 and 1.7 too low (MgO), and seven faces' affinities 0.3 and 0.4 eV off on average, and up to 0.9 and 1.2; the surface energy is untested."}, "notes": ["The band edges are the crystal's own, and leave out the face's states in the gap, which either side may hold.", "The cut shares one plane's atoms unevenly between the two sides, and a face that ends in a whole plane can have very different values.", "The slab's two sides differ, so its energy and stress are their means, and any pair of numbers is in the order of the terminations.", "The slab is bare and stoichiometric. A learned potential (PET-OMat) chose its cut and starting positions, from which r²SCAN+rVV10 relaxed it, with its middle held. A reconstruction may have been missed.", "The remaining notes are on the crystal's structure and ground state.", "r²SCAN+rVV10 puts Cu's and Ag's filled d levels too high, so such a compound's gap is typically 0.6 to 1.1 eV too narrow, and can close."], "structure": {"cell": {"a": 8.347, "b": 8.773, "c": 6.051}, "sites": [["Ag", "2a", 0, 0, 0], ["Ag", "4c", 0.25, 0.25, 0.4981], ["Nb", "2a", 0, 0, 0.4995], ["Se", "4d", 0.2452, 0, 0.7348], ["S", "4e", 0, 0.2163, 0.2748]], "relaxed_in": "r²SCAN+rVV10", "starting_structure": "a calculated one from the Open Quantum Materials Database", "slab": {"atoms": 40, "thickness_A": 21.4, "surface_cell": {"a": 6.05, "b": 8.56, "gamma": 88.0}}}, "values": {"mean_surface_energy_J_per_m2": 0.53, "ionisation_energy_eV": [4.98, 4.78], "electron_affinity_eV": [3.34, 3.13], "ionisation_energy_hse06_eV": [5.29, 5.09], "electron_affinity_hse06_eV": [3.01, 2.81], "empty_surface_states_below_conduction_bottom_eV": 0.22, "mean_tensile_surface_stress_averaged_over_directions_N_per_m": 0.2, "outer_atoms_move_out_from_slab_middle_A": [{"Ag": -0.48, "Se": 0.0}, {"Ag": -0.5}]}, "ground_state": {"method": "r²SCAN+rVV10", "program": "dft", "energy_above_hull_meV_per_atom": 60, "magnetic_order": "none"}, "notes_on_the_results": {"notes": ["The cut breaks 5.8 Ag–S (2.50 to 2.52 Å) and 1.9 Ag–Se (2.62 Å) bonds per nm², besides 3.9 Ag–Nb (3.02 to 3.03 Å) contacts, for the two new faces together."]}, "run_times": {"this_property": ["The learned potential PET-OMat, first guess at the structure, which DFT may not use (8 atoms): 9 s on 4 vCPUs (AMD EPYC).", "The learned potential PET-OMat, screening and relaxations of candidate slabs, 4 runs (at most 128 atoms): from 53 s (1 face) to 3.7 min (12 faces) on 16 vCPUs, summing to 6.8 min.", "r²SCAN+rVV10 relaxation in a fixed cell, 6 runs (cell with vacuum): from 21 s (24 atoms, 6 k-points, 7 steps) to 40 s (64 atoms, 4 k-points, 4 steps) on 16 vCPUs (AMD EPYC), summing to 2.9 min.", "r²SCAN+rVV10 single point, 12 runs: from 12 s (8 atoms, 891 k-points) to 78 s (32 atoms, 81 k-points, cell with vacuum) on 16 vCPUs (AMD EPYC), summing to 7.1 min.", "r²SCAN+rVV10 single point, 7 runs: from 9 s (8 atoms, 4×4×4 k-mesh) to 28 s (24 atoms, 4 k-points, cell with vacuum) on 4 vCPUs (AMD EPYC), summing to 1.9 min.", "r²SCAN+rVV10 single point with band energies, 3 runs (cell with vacuum): from 66 s (40 atoms, 12 k-points, bands at 20 k-points) to 75 s (64 atoms, 9 k-points, bands at 13 k-points) on 16 vCPUs (AMD EPYC), summing to 3.5 min.", "r²SCAN+rVV10 single point with band energies, 2 runs (8 atoms, bands at 1 k-point): 6 s (32 k-points) and 9 s (54 k-points) on 4 vCPUs (AMD EPYC).", "HSE06 single point with band energies (8 atoms, 54 k-points, bands at 4 k-points): 20 s on 16 vCPUs (AMD EPYC).", "HSE06 single point, 3 runs (4 k-points, cell with vacuum): from 36 s (24 atoms) to 1.7 min (48 atoms) on 16 vCPUs (AMD EPYC), summing to 3.0 min.", "Together these used 6.5 vCPU-hours.", "These runs were for 5 cuts of its faces together."]}}